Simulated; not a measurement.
{"formula": "Ca3P4O13", "space_group": "C2/c", "property": "refractive index and optical absorption", "method": {"name": "r²SCAN by independent particles, moved to HSE06's gap, without excitons, local fields, phonons or spin–orbit coupling", "program": "dft", "known_error": "In our tests on 54 crystals with direct gaps over 1.2 eV, it missed the refractive index measured below the gap by 3% on average, while Abbe numbers were about a quarter too high, and absorption near the edge was often only half the measured."}, "notes": ["The onsets share the error of HSE06's gap. In our tests on 19 crystals other than halides to which it gave over 6 eV, HSE06 missed the measured gap, mostly an edge of absorption, by 0.65 eV on average, and was usually too narrow.", "The remaining notes are on the crystal's structure and ground state.", "The gap in r²SCAN is typically 20 to 30% too narrow, by our tests."], "structure": {"cell": {"a": 13.632, "b": 8.175, "c": 9.371, "beta": 108.43}, "sites": [["Ca", "4e", 0, 0.0724, 0.25], ["Ca", "8f", 0.2059, 0.2031, 0.6871], ["P", "8f", 0.0852, 0.196, 0.9802], ["P", "8f", 0.1099, 0.473, 0.3546], ["O", "4e", 0, 0.4066, 0.25], ["O", "8f", 0.0271, 0.1438, 0.5829], ["O", "8f", 0.0822, 0.3937, 0.9546], ["O", "8f", 0.1489, 0.1155, 0.8932], ["O", "8f", 0.1286, 0.178, 0.1495], ["O", "8f", 0.1585, 0.3266, 0.4448], ["O", "8f", 0.1703, 0.4604, 0.7597]], "relaxed_in": "r²SCAN", "starting_structure": "a calculated one from the Open Quantum Materials Database"}, "values": {"refractive_index_at_long_wavelengths": 1.63, "electronic_permittivity": 2.65, "refractive_index_at_589_nm": 1.64, "refractive_index_at_589_nm_by_polarisation": {"at 53° from c": 1.63, "along b": 1.64, "at 35° from a": 1.66}, "birefringence_at_long_wavelengths": 0.025, "birefringence_at_589_nm": 0.026, "abbe_number": 77, "onset_of_direct_absorption_at_1_per_μm_eV": 7.99, "onset_above_band_gap_eV": 0.76, "onset_of_direct_absorption_at_10_per_μm_eV": 8.7, "direct_absorption_at_589_nm_per_μm": 0, "efficiency_of_an_ideal_solar_cell_0.5_μm_thick_by_direct_absorption_percent": 0.0}, "ground_state": {"method": "r²SCAN", "program": "dft", "energy_above_hull_meV_per_atom": 26, "magnetic_order": "none"}, "notes_on_the_results": {"notes": ["Every transition is moved up by 1.13 eV, which makes the least direct gap 7.26 eV, as in HSE06. The band gap in HSE06 is 7.23 eV, and without phonons nothing is absorbed between the two.", "The transition across r²SCAN's least direct gap, at Γ, is weak: its Kane energy 2|p|²/m is 0.04 eV, as a mean over polarisations. The first transition at that point whose mean Kane energy is 1 eV or more lies 1.54 eV higher.", "Direct absorption that is under 1 per μm, but can still matter in a thick piece, begins at the least direct gap of 7.26 eV.", "Some polarisation reaches 1 per μm at 7.84 eV, and at 8.23 eV all of them do, a spread of 0.39 eV. The first polarisation lies nearly perpendicular to the ab plane and the last along b, 90° apart.", "Up to 14 eV, the mean ε₂, smoothed by 0.1 eV, has a peak of 3.5 at 10.8 eV."]}, "run_times": {"this_property": ["HSE06 single point with band energies (40 atoms, 15 k-points, bands at 6 k-points): 35 s on 16 vCPUs (AMD EPYC).", "r²SCAN single point with independent-particle optics (40 atoms, 36 k-points, 276 bands, k·p interpolation between the k-points): 55 s on 16 vCPUs (AMD EPYC).", "r²SCAN single point with independent-particle optics (40 atoms, 36 k-points, 1 k-point for the optics, 107 empty bands): 22 s on 16 vCPUs (AMD EPYC).", "Together these used 30 vCPU-minutes."]}}